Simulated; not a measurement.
{"step": "H in the O vacancy → the vacancy + H on a nearby anion, in a cell of charge +1", "site": "a vacancy of O", "place": "1.5 Å into the amorphous Al₂O₃ from interface 1, monolayer MoS₂ under amorphous Al₂O₃", "stack": "amorphous Al₂O₃ on monolayer MoS₂", "series": ["the reactions of one O vacancy (at O134, a vacancy of O) in a stack of amorphous Al₂O₃ on monolayer MoS₂, by the reagent", "the step H in the O vacancy → the vacancy + H on a nearby anion, in a cell of charge +1, at the O vacancy of amorphous Al₂O₃ in a stack of amorphous Al₂O₃ on monolayer MoS₂, by its depth at interface 1, monolayer MoS₂ under amorphous Al₂O₃"], "model": "The clean cell has 210 atoms and is 12.7 × 11.0 Å in the plane. It repeats 6 Å of monolayer MoS₂ and 13 Å of amorphous Al₂O₃, with no vacuum. The periodic stack alternates unstrained monolayer MoS₂ with amorphous Al₂O₃, whose outermost O atoms are 11 Å apart, across van der Waals gaps. The oxide's faces have 2.9 hydroxyl groups per nm². The oxide was melted and quenched alone, between flat walls, on the learned potential NEP89, and then annealed on the learned potential PET-MAD, while a restraint kept the film from polarising along the normal. This one was chosen from 8 that r²SCAN+rVV10 relaxed, by their energies, gaps, built-in fields and odd coordinations. r²SCAN+rVV10 aged it by keeping whichever of 168 local disturbances lowered it, and relaxed its atoms and its period. It is one model of many possible local structures. The disorder of so small a cell leaves a built-in field of about 0.4 V/nm in the film, in HSE06, which shifts its levels with depth.", "method": "Plane-wave PAW DFT in our DFT code, with waves that fade out about a cutoff of 510 eV and end at 561, the one k-point (¼, ¼, ¼) and 0.01 eV of Gaussian smearing. A model of springs sketched routes for this step, with its possible partners and the sides from which they meet. A learned potential followed those, and proposed 4 routes. The meta-GGA r²SCAN took a single point at each one's top, and relaxed the ends of the lowest 3, with all atoms free in a fixed lattice. It ran a climbing-image nudged elastic band of five inner images on 1 of them. The screened hybrid HSE06 then relaxed that route's ends and band again. The values in the double range-separated hybrid HISS are single points on HSE06's structures. In this stack r²SCAN has rVV10 and HSE06 has D3(BJ), and the others have no dispersion. A charge's periodic images are removed by this study's own solution of Komsa and Pasquarello's model for layered dielectrics. A band edge is the bulk's in the same functional, lined up by the potential in its layer. In the model that corrects for periodic images, the sheet has its bulk crystal's permittivities over one layer's spacing, and a further 0.6 Å of vacuum, with smoothed edges, parts it from the insulator on each side. That width was fitted to the far atoms' potentials in 58 charged states of such stacks with glasses, and in five with h-BN. Every functional's start, top and end were solved with a search for lower electronic states. This is one step at one site of one model, and another mechanism can be lower. The energies have no vibrations, tunnelling or temperature.", "known_errors": "Against 10 measured activation energies of H₂'s reaction with dangling bonds and of the H's loss, with zero-point terms, HSE06 was 0.35 eV off on average (16% of their size). That missed our marks, but beat predicting no change between like cases. The others' mean misses were: HISS 0.36 eV (17%), r²SCAN 0.39 eV (18%). At the Si and Ge of a channel, its barriers counted from H₂ in the gas were on average 0.33 eV too low (21%), and its energies to free an H atom 0.48 eV too high (18%). Some of the measured barriers count from H₂ dissolved in the oxide, which could move that first error by 0.1 eV (6%) either way. Those are all in Si, SiGe, SiC or SiO₂, and no other material's, passivant's or step's energy was checked. In 162 cases drawn at random, a wider search from another seed found a top over 0.1 eV lower in r²SCAN for 11, by up to 1.05 eV (65% of its barrier). In 124 cases, VASP's r²SCAN barrier on the same structures differed by 0.01 eV on average (0.9%).", "notes": ["In HSE06 an atom over 5 Å away moves by over 0.4 Å between the ends, so the energies may include a change in the stack itself.", "The two paths differ in whether Al49–O129, Al82–O137, Al99–O135, Al82–H211, Al64–O137 and Al108–O135 change, so some of the functionals' spread may come from that."], "conventions": "The reaction energy is the end's less the start's. Each is this route's own local minimum, with the reactants or the products side by side, and their lowest form can lie well under it. Atoms keep their numbers in the clean stack, but for added ones and the site's own H, which follow those, and z runs across the layers. Each near atom is given in one periodic image, so a bond may cross the cell's edge. An IAO charge is an atom's charge in our DFT code's intrinsic atomic orbitals. This thin cell's gap is wider than the bulk's, so it can hold a carrier on atoms that it would leave in a thick layer.", "bonds_in_HSE06": {"broken": ["Al49–O129", "Al82–O137", "Al90–H211", "Al99–O135"], "formed": ["Al64–O137", "Al82–Al90", "Al108–O135", "O152–H211"]}, "barrier_eV": {"HSE06": 2.71, "HISS": 2.99, "r²SCAN": 2.56}, "reverse_barrier_eV": {"HSE06": 1.43, "HISS": 1.55, "r²SCAN": 1.29}, "reaction_energy_eV": {"HSE06": 1.27, "HISS": 1.44, "r²SCAN": 1.27}, "agreement_of_the_functionals": {"spread_of_the_barrier": "0.43 eV, or 16% of HSE06's barrier", "all_give_the_reaction_energy_one_sign": true}, "paths": {"HSE06": {"distance_along_it_angstrom": [0.0, 1.14, 2.52, 3.77, 4.63, 5.6, 6.38], "uncorrected_energy_eV": [0.0, 0.05, 0.15, 2.69, 1.65, 1.33, 1.26], "lengths_angstrom": {"Al49–O129": [2.18, 2.28, 2.54, 2.53, 2.53, 2.54, 2.54], "Al64–O137": [2.64, 2.57, 2.15, 2.08, 2.08, 2.08, 2.09], "Al82–Al90": [3.57, 3.41, 3.23, 2.86, 2.62, 2.64, 2.65], "Al82–O137": [1.98, 2.21, 2.63, 2.87, 2.89, 2.89, 2.9], "Al90–H211": [1.7, 1.73, 1.76, 1.72, 2.13, 2.36, 2.46], "Al99–O135": [1.99, 2.13, 2.86, 2.91, 2.89, 2.88, 2.87], "Al108–O135": [2.46, 2.32, 2.1, 2.1, 2.11, 2.12, 2.12], "O152–H211": [2.79, 2.79, 2.63, 1.33, 0.97, 0.97, 0.96]}}, "r²SCAN": {"distance_along_it_angstrom": [0.0, 0.91, 1.9, 2.58, 3.26, 4.01, 4.59], "uncorrected_energy_eV": [0.0, 0.31, 2.56, 1.78, 1.47, 1.3, 1.27], "lengths_angstrom": {"Al82–Al90": [3.28, 3.14, 2.86, 2.64, 2.63, 2.65, 2.66], "Al82–H211": [1.74, 1.82, 2.55, 3.17, 3.76, 4.32, 4.57], "Al90–H211": [1.76, 1.79, 1.73, 2.06, 2.27, 2.41, 2.46], "O152–H211": [2.73, 2.41, 1.32, 0.98, 0.97, 0.97, 0.97]}}}, "hydrogen's_vibrations_in_r²SCAN": {"moving_atoms_with_all_others_held": ["H211"], "harmonic_modes_per_cm": {"start": [725, 965, 1676], "top": ["1369i", 845, 1679], "end": [293, 957, 3572]}, "zero_point_energy_to_add_eV": {"barrier": {"H": -0.052, "D": -0.037}, "reverse_barrier": {"H": -0.142, "D": -0.101}, "reaction_energy": {"H": 0.09, "D": 0.064}}}, "rates": {"about": "Estimates as (kT/h) exp(−barrier/kT), with any zero-point term above, and with no entropy or tunnelling. They are for atoms that already lie as at that end, so the supply of a reactant isn't in them. A barrier under 0.15 eV has none, nor has a path with no top between its ends, or an end that is held or that lies over a dip. The isotope ratio is from the harmonic partition functions of the modes above. An error of 0.1 eV is a factor of 18 at 125 °C, and of 6 at 400 °C.", "forward at 125 °C": {"log10_per_second": {"HSE06": -20.7, "HISS": -24.3, "r²SCAN": -18.8}, "spread_in_decades": 5.5, "rate_over_that_with_D_for_every_moving_H": 1.7}, "forward at 400 °C": {"log10_per_second": {"HSE06": -6.8, "HISS": -8.8, "r²SCAN": -5.6}, "spread_in_decades": 3.2, "rate_over_that_with_D_for_every_moving_H": 1.5}, "reverse at 125 °C": {"log10_per_second": {"HSE06": -3.4, "HISS": -4.9, "r²SCAN": -1.6}, "spread_in_decades": 3.3, "rate_over_that_with_D_for_every_moving_H": 4.1}, "reverse at 400 °C": {"log10_per_second": {"HSE06": 3.5, "HISS": 2.6, "r²SCAN": 4.6}, "spread_in_decades": 2.0, "rate_over_that_with_D_for_every_moving_H": 2.5}}, "electrons_in_HSE06": {"gap of monolayer MoS₂, eV": 2.12, "start": {"iao_charges": {"H211": -0.29, "Al82": 1.29, "Al90": 1.24, "Al88": 1.37, "O152": -0.96}, "localised orbitals over the valence edge of monolayer MoS₂": [{"eV": -1.55, "spin": "both", "filling": 1.0, "largest_shares": {"O152": 0.22, "H211": 0.1, "O136": 0.06, "O197": 0.06}}]}, "top": {"iao_charges": {"H211": 0.19, "Al82": 0.97, "Al90": 1.15, "Al88": 1.33, "O152": -0.88}, "localised orbitals over the valence edge of monolayer MoS₂": [{"eV": 0.06, "spin": "both", "filling": 1.0, "largest_shares": {"H211": 0.19, "O152": 0.15, "Al82": 0.14, "Al90": 0.1}}]}, "end": {"iao_charges": {"H211": 0.39, "Al82": 0.91, "Al90": 0.92, "Al88": 1.33, "O152": -0.79}, "localised orbitals over the valence edge of monolayer MoS₂": [{"eV": 0.33, "spin": "both", "filling": 1.0, "largest_shares": {"Al90": 0.32, "Al82": 0.27}}]}}, "ends_in_HSE06": {"start": [{"atom": "H211", "bonds_angstrom": {"Al90": 1.7}}, {"atom": "Al82", "bonds_angstrom": {"O136": 1.708, "O154": 1.746, "O124": 1.832, "O137": 1.983}, "bond_angles_degrees": [85.7, 90.5, 92.5, 112.9, 119.1, 128.1]}, {"atom": "Al90", "bonds_angstrom": {"H211": 1.7, "O152": 1.7, "O115": 1.724, "O146": 1.852}, "bond_angles_degrees": [100.0, 102.6, 108.5, 110.2, 115.6, 118.7]}, {"atom": "Al88", "bonds_angstrom": {"O140": 1.756, "O127": 1.785, "O124": 1.811, "O167": 1.824}, "bond_angles_degrees": [83.7, 98.0, 104.2, 104.7, 119.4, 147.7]}, {"atom": "O152", "bonds_angstrom": {"Al90": 1.7, "Al63": 1.711}, "bond_angles_degrees": [125.4]}], "end": [{"atom": "H211", "bonds_angstrom": {"O152": 0.965}}, {"atom": "Al82", "bonds_angstrom": {"O136": 1.714, "O154": 1.817, "O124": 1.872, "Al90": 2.654}, "bond_angles_degrees": [87.3, 99.5, 107.5, 114.0, 114.4, 125.6]}, {"atom": "Al90", "bonds_angstrom": {"O115": 1.735, "O146": 1.883, "O152": 1.891, "Al82": 2.654}, "bond_angles_degrees": [97.1, 100.0, 104.6, 108.2, 114.2, 127.5]}, {"atom": "Al88", "bonds_angstrom": {"O140": 1.758, "O127": 1.784, "O124": 1.79, "O167": 1.82}, "bond_angles_degrees": [84.7, 98.0, 105.5, 106.7, 117.5, 144.5]}, {"atom": "O152", "bonds_angstrom": {"H211": 0.965, "Al63": 1.834, "Al90": 1.891}, "bond_angles_degrees": [112.9, 115.3, 122.9]}]}, "near_atoms_in_HSE06_angstrom": {"start": {"H211": [-0.29, -1.26, 0.37], "O152": [-0.84, 1.47, 0.32], "Al90": [-1.36, -0.04, 0.88], "Al82": [0.62, -3.01, 1.01], "O127": [1.97, 1.38, 0.56], "Al88": [2.2, -0.3, 1.12], "Al63": [0.5, 2.35, 0.91], "O140": [1.32, -0.18, 2.63], "O124": [2.17, -2.06, 0.71], "O115": [-1.45, -0.3, 2.59], "S13": [1.53, -0.23, -2.7], "O146": [-3.08, -0.53, 0.4], "S43": [-1.64, -0.23, -2.71], "H205": [-3.28, -0.43, -0.54], "O154": [-0.02, -2.76, 2.61], "O182": [0.47, 2.48, 2.7], "Al60": [-0.05, -1.16, 3.43], "S15": [-0.06, 2.51, -2.69], "O136": [-0.19, -4.06, -0.06], "S4": [-0.07, -2.94, -2.71], "O168": [0.73, 4.14, 0.5], "Al59": [-2.62, -0.33, 4.02], "Al85": [-4.42, -1.36, 1.32], "S46": [-3.23, 2.52, -2.69], "Al99": [0.15, -4.43, 3.42], "O137": [1.61, -4.54, 1.8], "Al64": [-0.54, 5.42, 0.65], "O135": [0.86, 4.8, 4.01], "Al49": [-3.01, 4.95, 2.09], "O129": [-0.92, 5.46, 2.41], "Al108": [2.79, -4.86, 3.27]}, "top, those over 0.1 Å from the start": {"H211": [0.0, 0.0, 0.0], "O152": [-0.56, 1.18, 0.19], "Al90": [-1.43, -0.14, 0.94], "Al82": [0.33, -2.38, 0.74], "O127": [2.09, 1.39, 0.54], "Al63": [0.63, 2.34, 0.88], "O140": [1.41, -0.12, 2.65], "O115": [-1.46, -0.19, 2.64], "S13": [1.33, -0.17, -2.74], "S43": [-1.84, -0.17, -2.74], "H205": [-3.25, -0.61, -0.54], "O154": [0.02, -2.52, 2.51], "Al60": [0.01, -0.96, 3.5], "S15": [-0.26, 2.58, -2.73], "O136": [-0.15, -3.86, 0.04], "S4": [-0.27, -2.89, -2.74], "O168": [0.87, 4.12, 0.5], "S46": [-3.43, 2.58, -2.73], "Al99": [0.15, -4.05, 3.39], "O137": [1.67, -4.71, 1.75], "Al64": [-0.12, 5.63, 0.91], "O135": [1.4, 4.39, 4.01], "O129": [-0.58, 5.5, 2.66], "Al108": [2.7, -5.12, 3.28]}, "end, those over 0.1 Å from the start": {"H211": [-1.07, 1.72, -0.6], "Al90": [-1.28, -0.27, 0.84], "Al82": [0.28, -2.41, 0.73], "Al63": [0.61, 2.4, 0.95], "O140": [1.41, -0.12, 2.66], "O115": [-1.42, -0.19, 2.57], "S13": [1.34, -0.23, -2.74], "S43": [-1.82, -0.23, -2.75], "H205": [-3.21, -0.68, -0.56], "O154": [0.04, -2.57, 2.52], "Al60": [0.0, -1.0, 3.45], "S15": [-0.24, 2.52, -2.74], "O136": [-0.14, -3.91, 0.02], "S4": [-0.25, -2.94, -2.74], "O168": [0.86, 4.13, 0.52], "S46": [-3.42, 2.53, -2.73], "Al99": [0.17, -4.07, 3.42], "O137": [1.68, -4.72, 1.77], "Al64": [-0.12, 5.63, 0.93], "O135": [1.4, 4.4, 4.03], "O129": [-0.58, 5.49, 2.68], "Al108": [2.72, -5.1, 3.29]}}, "run_times": ["r²SCAN relaxation in our DFT code (210 atoms): 71 s on 16 vCPUs (AMD EPYC).", "r²SCAN single point with a search for lower states in our DFT code, 4 runs (210 atoms): 210 to 249 s each on 16 vCPUs (AMD EPYC).", "sketches of the reaction's routes from a model of springs: 4 s on 2 vCPUs (AMD EPYC).", "searches for saddles and their ends with a learned potential, and not DFT (210 atoms): 44 s on one shared H100.", "r²SCAN single point in our DFT code, 4 runs (210 atoms): 24 to 35 s each on 16 vCPUs (AMD EPYC, Intel Xeon).", "r²SCAN relaxation of a reaction's end in our DFT code, 6 runs (210 atoms): 83 to 150 s each on 16 vCPUs (AMD EPYC, Intel Xeon).", "r²SCAN elastic band in our DFT code (210 atoms): 504 s on 16 vCPUs (AMD EPYC).", "HSE06 relaxation in our DFT code (210 atoms): 489 s on 16 vCPUs (AMD EPYC).", "HSE06 single point with a search for lower states in our DFT code, 4 runs (210 atoms): 31 to 40 s each on one H200.", "HSE06 relaxation of a reaction's end in our DFT code, 2 runs (210 atoms): 22 s each on one H200.", "HSE06 elastic band in our DFT code (210 atoms): 69 s on one H200.", "HISS single point with a search for lower states in our DFT code, 4 runs (210 atoms): 53 to 93 s each on one H200.", "r²SCAN displacements of hydrogen in our DFT code, 3 runs (210 atoms): 98 to 150 s each on 16 vCPUs (AMD EPYC, Intel Xeon)."]}